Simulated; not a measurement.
{"formula": "Fe3Ge2", "space_group": "R-3m", "property": "magnetocrystalline anisotropy and orbital moments", "method": {"name": "r²SCAN with spin–orbit coupling, in the projected form, by second variation, summed by tetrahedra, without the spins' canting", "program": "dft", "known_error": "On 20 ferromagnetic metals in our tests, given their measured structures and orders, it had the measured easy direction for 16 and the anisotropy constant within a factor of two for 10, but another order can reverse its sign. r²SCAN has no unique form for spins that can tilt. On 60 random magnets with small cells, in the DFT code but with smearing, older PAW data and coarser k-meshes, the spin–orbit part in its multicollinear form, which we trust less, differed from the projected form's by a median of 21%, and had the other sign for 6."}, "notes": ["The anisotropy is for 0 K, and includes the dipolar energy. We haven't tested the orbital moments against measurements.", "An element's sites are numbered as they come in the structure.", "The remaining notes are on the crystal's structure and ground state.", "r²SCAN puts the magnetic metals Cr, Fe and Co too low in energy beside many of their compounds, so one that has been made can seem unstable, most of all where that element is among its competing phases.", "r²SCAN can give a metal moments that are too large, or that the real one lacks, and can choose the wrong order."], "values": {"anisotropy_constant_MJ_per_m3": 0.097, "anisotropy_energy_meV_per_magnetic_atom": 0.014, "easy_axis": "c", "direction_is_clear_of_the_k_point_error": true, "orbital_moments_μB": {"spins along c": {"Fe": 0.054}, "spins along a": {"Fe": 0.052}}}, "structure": {"cell": {"a": 5.009, "c": 19.053}, "sites": [["Fe", "18h", 0.1649, 0.8351, 0.4398], ["Ge", "6c", 0, 0, 0.1153], ["Ge", "6c", 0, 0, 0.3325]], "relaxed_in": "r²SCAN", "starting_structure": "a guess, made by putting other elements into another crystal's structure, and relaxing or resizing it with learned potentials"}, "ground_state": {"method": "r²SCAN", "program": "dft", "energy_above_hull_meV_per_atom": 24, "magnetic_order": "antiferromagnetic"}, "notes_on_the_results": {"notes": ["In the calculated order, spins are parallel out to 3.70 Å, and opposed in all of the Fe–Fe pairs at 4.06 Å and in none at 4.34 Å. The real crystal's pattern can be another.", "Spin–orbit coupling is added to the collinear state by second variation. In r²SCAN the spin moments within atomic spheres are Fe ±2.46, Ge1 ±0.15 μB.", "The easy axis is c. Spins at right angles to it, along a, cost 0.0139 meV per magnetic atom more, so K = 0.097 MJ/m³, to within about 0.024 from the k-points and how they are summed.", "In meV per magnetic atom, the energy along a less that along c is made of +0.132 from spin–orbit coupling in second variation with smearing, −0.007 from removing the smearing and −0.111 from the dipolar fields between the atoms (without a sample's shape). Half the change in each element's spin–orbit energy is Fe +0.172, Ge −0.043. That splits what two elements cause together equally between them, and would add up to the first part if second order were exact.", "Orbital moments are means over a site's atoms, projected on orthogonalised (Löwdin) atomic orbitals, in second variation, and positive where parallel to the atom's spin.", "The dipolar part is summed over the spin density of the run without spin–orbit coupling. It leaves out each atom's field on itself, taking an atom to be all the points that lie nearest to it.", "In its projected form, r²SCAN sees the spin density only along the direction that is being tested, so a tilt of the spins away from that direction has no exchange field. Symmetry lets the spins cant when they lie along some of these directions. The projected form leaves out the energy of that canting, which can exceed the whole anisotropy, and reverse its sign.", "The finest k-mesh has 1,352 points. The directions' energies are summed on it by tetrahedra, which have no smearing but converge more slowly with the k-mesh. The density, the spin and orbital moments and the elements' shares have a Gaussian smearing of 0.1 eV. The PAW data and the cutoff, of 561 eV, are the defaults of the DFT code."]}, "run_times": {"this_property": ["r²SCAN single point (20 atoms, 169 k-points, spin-polarised): 32 s on 8 vCPUs (Intel Xeon).", "NumPy and SciPy, dipolar sum over the spin density: 8 s on 8 vCPUs (Intel Xeon).", "r²SCAN single point with force-theorem magnetic anisotropy, continued from the converged state, 2 runs (20 atoms, 169 k-points, spin-polarised): 1.7 min and 6.6 min (1,352-point k-mesh for the non-self-consistent bands) on 8 vCPUs (Intel Xeon).", "Together these used 71 vCPU-minutes."]}}